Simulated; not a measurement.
{"formula": "NaAu2", "space_group": "Fd-3m", "property": "Bader charges", "method": {"name": "r²SCAN, with Bader's analysis of the density", "program": "our DFT code", "known_error": "In our tests on over 100 crystals, our DFT code's and VASP's mean charges of an element differed by 0.01 e in the median, and by about 0.3 e at most, in perchlorates, where our DFT code's match a calculation with all the electrons."}, "notes": ["A Bader charge is not an oxidation state: in a salt it's usually smaller, and in an alloy it also counts how the atoms share the space.", "Our own script averages the atoms' charges, and gives any maximum of the density on a bond between two like atoms of a non-metal or metalloid to those atoms.", "Electrons between the atoms, as in an electride, count as an atom's unless the density has a maximum there.", "The values leave out spin–orbit coupling."], "caution": "The crystal's structure or ground state is in some doubt; see the notes after the results.", "structure": {"origin_choice": 2, "cell": {"a": 7.846}, "sites": [["Na", "8a", 0.125, 0.125, 0.125], ["Au", "16d", 0.5, 0.5, 0.5]], "relaxed_in": "r²SCAN", "starting_structure": "a measured one from the Crystallography Open Database"}, "values": {"mean_charges_e": {"Na": 0.82, "Au": -0.41}, "mean_basin_volumes_Å3": {"Na": 9.5, "Au": 25.4}}, "ground_state": {"method": "r²SCAN", "program": "our DFT code", "energy_above_hull_meV_per_atom": 0, "magnetic_order": "none"}, "notes_on_the_results": {"notes": ["The remaining notes are on the crystal's structure and ground state.", "Learned potentials relaxed some other structures of this formula and put them higher, and DFT didn't calculate them, so one may still be lower."]}, "run_times": {"this_property": ["Our DFT code, r²SCAN single point with Bader charges (6 atoms, 9×9×9 k-mesh): 8 s on 4 vCPUs (AMD EPYC)."]}}